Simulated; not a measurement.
{"formula": "Ni8Pd2Cu", "space_group": "P-1", "property": "plasma frequency and Fermi velocity", "method": {"name": "r²SCAN", "program": "The DFT code and BoltzTraP2 26.3.1", "known_error": "In our tests on 28 metals, its plasma frequencies missed the measured ones by 13% in the median and were mostly too high, most of all in the magnets Fe and FeSn, at 1.7 and 2.6 times the measured."}, "notes": ["The sums over the Fermi surface are at 300 K, without spin–orbit coupling. The plasma frequency is Drude's, unscreened. All electrons are taken to have one mean free path λ, which isn't calculated. Correlations that make electrons heavier are left out.", "These are the figures of the magnetic order that is given, and can change much with that order.", "The remaining notes are on the crystal's structure and ground state.", "r²SCAN can give a metal moments that are too large, or that the real one lacks, and can choose the wrong order."], "caution": "Some of these results are doubtful; see the notes after them.", "values": {"plasma_frequency_eV": 5.2, "rms_fermi_velocity_1e5_m_per_s": 3.39, "resistivity_times_mean_free_path_1e-16_ohm_m2": 9.56, "lowest_plasma_frequency_eV": 4.93, "highest_plasma_frequency_eV": 5.43, "resistivity_times_mean_free_path_along_best_axis_1e-16_ohm_m2": 8.82, "resistivity_times_mean_free_path_along_worst_axis_1e-16_ohm_m2": 10.0, "spin_polarisation_of_current_percent": 71}, "structure": {"cell": {"a": 4.388, "b": 5.646, "c": 5.678, "alpha": 107.45, "beta": 97.35, "gamma": 104.9}, "sites": [["Ni", "2i", 0.0853, 0.3567, 0.8093], ["Ni", "2i", 0.1814, 0.7359, 0.6376], ["Ni", "2i", 0.2677, 0.0784, 0.4563], ["Ni", "2i", 0.4491, 0.8284, 0.0943], ["Pd", "2i", 0.363, 0.4535, 0.2638], ["Cu", "1a", 0, 0, 0]], "relaxed_in": "r²SCAN", "starting_structure": "a calculated one from the Alexandria database"}, "ground_state": {"method": "r²SCAN", "program": "dft", "energy_above_hull_meV_per_atom": 67, "magnetic_order": "ferromagnetic"}, "notes_on_the_results": {"notes": ["The plasma frequency is 5.43 eV at 15° from the normal to the bc plane, 5.24 along [011] and 4.93 at 12° from [1−11], with a root mean square of 5.20.", "The resistivity times λ is 8.82 × 10⁻¹⁶ Ω m² at 19° from a, 9.95 at 16° from [011] and 10.0 at 13° from [1−11], with a harmonic mean of 9.56.", "The mean plasma frequency is 4.81 eV for the majority spin and 1.99 eV for the minority spin, which add in squares. In these sums the two spins have 0.14 and 0.90 states per eV and atom, with root-mean-square velocities of 8.55 and 1.39 × 10⁵ m/s. With one relaxation time, the current's spin polarisation is 71%, in favour of the majority spin.", "A check of the slopes at some points suggests that the interpolation makes the plasma frequency about 6% too low."]}, "run_times": {"this_property": ["r²SCAN single point with band energies, 76 runs (11 atoms, 768 k-points, spin-polarised): from 52 s (bands at 347 k-points) to 2.6 min (bands at 345 k-points) on 16 vCPUs, summing to 1.7 h.", "BoltzTraP2, band interpolation and Boltzmann transport, 3 runs (11 atoms, 22 bands): from 42 s (309 irreducible k-points) to 66 s (2,354 irreducible k-points) on 4 vCPUs, summing to 2.8 min.", "BoltzTraP2, band interpolation and Boltzmann transport, 2 runs (11 atoms, 22 bands): 2.4 min (6,902 irreducible k-points) and 13 min (14,252 irreducible k-points) on 32 vCPUs.", "Together these used 36 vCPU-hours."]}}